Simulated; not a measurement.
{"formula": "Na3Er2TmTe6", "space_group": "C2/m", "property": "effective masses", "method": {"name": "r²SCAN+rVV10 without spin–orbit coupling or phonons, as the bare bands' conductivity masses, averaged over each edge's carriers at 300 K", "program": "Our DFT code and BoltzTraP2 26.3.1", "known_error": "We have no test with 4f electrons in the core, and in our tests against HSE06 with spin–orbit coupling, r²SCAN's mean masses were 8% off for the electrons of 12 semiconductors and 13% off for the holes of nine, which were mostly too light."}, "notes": ["A carrier's mass is the harmonic mean over directions.", "The distance to the next band is the least at one k-point, among the states within 0.1 eV of the edge.", "Spin–orbit coupling on its heavy atoms can change the masses markedly.", "Real 4f levels, which are left out, can lie within the gap, and then take the place of a band edge.", "Coordinates of k are in the reciprocal axes of the conventional cell.", "The remaining notes are on the crystal's structure and ground state.", "Er and Tm are calculated as trivalent, with their 4f electrons held in the core, so those moments and levels are left out. Their PAW files are pslibrary's, regenerated with an added f projector that was set by agreement with VASP.", "Tm's empty 4f level may really lie below the conduction band, and narrow the gap.", "The gap in r²SCAN+rVV10 is typically 20 to 30% too narrow, by our tests.", "With spin–orbit coupling a gap in r²SCAN+rVV10 is usually too narrow, so it needn't be nearer the real one than the gap without.", "The ground state's values with spin–orbit coupling are our DFT code's without it, plus the changes that VASP finds in r²SCAN, since our DFT code can't add it with our PAW files that hold 4f electrons in the core."], "caution": "The crystal's structure or ground state is in some doubt; see the notes after the results.", "values": {"electron_mass_mₑ": 0.45, "electron_masses_by_direction_mₑ": {"along b": 0.39, "along a": 0.39, "normal to the ab plane": 0.64}, "electron_density_of_states_mass_mₑ": 1.3, "effective_density_of_conduction_states_at_300_K_per_cm3": 3.7e+19, "conduction_bottom_at": "zone-boundary point k = (0, 1, 0)", "distance_to_the_next_conduction_band_eV": 0.31, "hole_mass_mₑ": 0.5, "hole_masses_by_direction_mₑ": {"along b": 0.36, "along a": 0.36, "normal to the ab plane": 2.5}, "hole_density_of_states_mass_mₑ": 1.0, "effective_density_of_valence_states_at_300_K_per_cm3": 2.7e+19, "valence_top_at": "Γ", "distance_to_the_next_valence_band_eV": 0.0}, "structure": {"cell": {"a": 7.535, "b": 13.049, "c": 7.835, "beta": 108.69}, "sites": [["Na", "2a", 0, 0, 0], ["Na", "4g", 0, 0.333, 0], ["Er", "4h", 0, 0.1666, 0.5], ["Tm", "2d", 0, 0.5, 0.5], ["Te", "4i", 0.2453, 0, 0.7328], ["Te", "8j", 0.2437, 0.3338, 0.7327]], "relaxed_in": "r²SCAN+rVV10", "starting_structure": "a calculated one from the Alexandria database"}, "ground_state": {"method": "r²SCAN+rVV10", "program": "our DFT code", "energy_above_hull_meV_per_atom": 0, "magnetic_order_without_4f_moments": "none"}, "notes_on_the_results": {"notes": ["Two bands meet at the valence top, to within 5 meV.", "The remaining notes are on the crystal's structure and ground state.", "The ground state's band edges weren't searched for again with spin–orbit coupling, so its gap with that may be too wide."]}, "run_times": {"this_property": ["Our DFT code, r²SCAN+rVV10 single point with band energies, 6 runs (12 atoms, 3×3×3 k-mesh): from 7 s (bands at 53 k-points) to 29 s (bands at 320 k-points) on 16 vCPUs (Intel Xeon), summing to 1.9 min.", "BoltzTraP2, band interpolation and Boltzmann transport (12 atoms, 6 bands, 769 irreducible k-points): 31 s on 4 vCPUs (AMD EPYC).", "Together these used 33 vCPU-minutes."]}}